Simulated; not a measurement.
{"formula": "Ga2S3", "space_group": "P6_122", "property": "effective masses", "method": {"name": "r²SCAN without spin–orbit coupling or phonons, as the bare bands' conductivity masses, averaged over each edge's carriers at 300 K", "program": "The DFT code and BoltzTraP2 26.3.1", "known_error": "In our tests against HSE06 with spin–orbit coupling, r²SCAN's mean masses were 8% off for the electrons of 12 semiconductors and 13% off for the holes of nine, which were mostly too light."}, "notes": ["A carrier's mass is the harmonic mean over directions.", "The distance to the next band is the least at one k-point, among the states within 0.1 eV of the edge.", "The remaining notes are on the crystal's structure and ground state.", "The gap in r²SCAN is typically 20 to 30% too narrow, by our tests."], "caution": "The crystal's structure or ground state is in some doubt; see the notes after the results.", "values": {"electron_mass_mₑ": 0.3, "electron_masses_by_direction_mₑ": {"in the ab plane": 0.29, "along c": 0.32}, "electron_density_of_states_mass_mₑ": 0.29, "effective_density_of_conduction_states_at_300_K_per_cm3": 3.9e+18, "conduction_bottom_at": "Γ", "distance_to_the_next_conduction_band_eV": 0.2, "hole_mass_mₑ": 1.2, "hole_masses_by_direction_mₑ": {"in the ab plane": 3.1, "along c": 0.54}, "hole_density_of_states_mass_mₑ": 1.5, "effective_density_of_valence_states_at_300_K_per_cm3": 4.4e+19, "valence_top_at": "Γ", "distance_to_the_next_valence_band_eV": 0.25}, "structure": {"cell": {"a": 6.423, "c": 18.436}, "sites": [["Ga", "12c", 0.0068, 0.3142, 0.0269], ["S", "6a", 0.6528, 0, 0], ["S", "12c", 0.0338, 0.3473, 0.1546]], "relaxed_in": "r²SCAN", "starting_structure": "a guess, made by putting other elements into another crystal's structure, and relaxing or resizing it with learned potentials"}, "ground_state": {"method": "r²SCAN", "program": "dft", "energy_above_hull_meV_per_atom": 29, "magnetic_order": "none"}, "notes_on_the_results": {"notes": ["The remaining notes are on the crystal's structure and ground state.", "The crystal's relaxation moved far from the starting structure.", "The crystal's relaxation began in space group P6_1 with 30 atoms in the primitive cell, and ended within 0.03 Å of the higher symmetry of space group P6_122.", "The crystal lies 29 meV per atom above another structure of this formula, a measured one (COD 8101056) in space group Cc."]}, "run_times": {"this_property": ["r²SCAN single point with band energies, 6 runs (30 atoms, 32 k-points): from 12 s (bands at 16 k-points) to 2.1 min (bands at 320 k-points) on 16 vCPUs (AMD EPYC), summing to 7.8 min.", "BoltzTraP2, band interpolation and Boltzmann transport (30 atoms, 6 bands, 406 irreducible k-points): 13 s on 4 vCPUs (AMD EPYC).", "Together these used 2.1 vCPU-hours."]}}